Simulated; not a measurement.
{"formula": "LiSrBO3", "space_group": "P2_1/c", "property": "lattice thermal conductivity", "of": {"temperature_K": 300}, "method": {"name": "the phonons' Boltzmann equation with three-phonon, four-phonon and isotope scattering, and wave-like tunnelling between branches, on forces from r²SCAN", "program": "The DFT code, phono3py 4.13 and FourPhonon 1.3, with our own scripts for the force constants", "known_error": "In our test of r²SCAN near 300 K on 44 crystals that are bonded in three dimensions, it lay typically 13% above single crystals' measured values and 50% above polycrystals', and one in ten was off by a factor of 2."}, "notes": ["The conductivity is a mean over directions, for the perfect lattice as it is at 0 K, whether or not that survives to this temperature.", "The force constants were fitted to the forces in 70 randomly displaced supercells, with Born charges found by perturbation theory with r²SCAN.", "The strongest bonds set the cubic forces' share, which says little of a loosely held atom.", "The carriers' medians are weighted by the heat that each mode carries, and that of the free path needn't be the product of the other two. These medians follow whichever modes still carry the heat, so more scattering can raise them.", "Branches are counted from the lowest at each wavevector.", "The phonons' mesh has 245 wavevectors, and a listed mode's share of the heat is that of all its equivalent wavevectors together. The modes nearest Γ also stand for the longer waves that the mesh misses, so their shares, and those of the lowest frequencies, depend on the mesh.", "Tunnelling between branches is in the conductivity, and is left out of the shares of the heat and of the medians.", "An element's sites are numbered in the order in which the structure lists them.", "Wavevectors q are in the reciprocal axes of the conventional cell.", "The remaining notes are on the crystal's structure and ground state.", "The gap in r²SCAN is typically 20 to 30% too narrow, by our tests."], "structure": {"cell": {"a": 6.478, "b": 6.699, "c": 7.682, "beta": 122.64}, "sites": [["Li", "4e", 0.0915, 0.0918, 0.1937], ["Sr", "4e", 0.3347, 0.6238, 0.135], ["B", "4e", 0.2359, 0.135, 0.9256], ["O", "4e", 0.0582, 0.1123, 0.7168], ["O", "4e", 0.2574, 0.5098, 0.5621], ["O", "4e", 0.3851, 0.1997, 0.4924]], "relaxed_in": "r²SCAN", "starting_structure": "a measured one from the Crystallography Open Database"}, "values": {"conductivity_W_per_m_K": 3.3, "conductivity_by_axis_W_per_m_K": {"a": 2.4, "b": 3.6, "c": 2.8}, "principal_conductivities_W_per_m_K": [2.1, 3.6, 4.0], "isotopically_pure_conductivity_W_per_m_K": 3.3, "conductivity_in_100_nm_grains_W_per_m_K": 2.5, "conductivity_by_axis_within_one_100_nm_grain_W_per_m_K": {"a": 1.9, "b": 2.7, "c": 2.1}, "frequency_below_which_heat_is_carried_in_100_nm_grains_cm-1": {"50%": 67, "90%": 139}, "percent_of_heat_by_the_lowest_three_branches_in_100_nm_grains": 75, "lattice_thermal_diffusivity_mm2_per_s": 1.4, "isochoric_heat_capacity_MJ_per_m3_K": 2.41, "heat_carriers": {"median_free_path_nm": 25, "median_speed_km_per_s": 2.9, "median_lifetime_ps": 7.2, "percent_of_heat_capacity_that_carries_half_the_heat": 0.83}, "frequency_below_which_heat_is_carried_cm-1": {"50%": 61, "90%": 124}, "percent_of_heat_by_frequency_cm-1": {"0 to 40": 26, "40 to 60": 23, "60 to 80": 23, "80 to 100": 10, "100 to 120": 7, "120 to 140": 4, "140 to 160": 2, "160 to 180": 1, "over 180": 4}, "percent_of_heat_by_branch": {"1": 32, "2": 25, "3": 23, "4": 5, "5": 2, "6": 2, "7 to 72": 11}, "modes_that_carry_the_most_heat": [{"branch": 1, "at": "q = (0, 1/7, 0)", "equivalent_wavevectors": 2, "frequency_cm-1": 20, "speed_km_per_s": 2.8, "lifetime_ps": 76, "percent_of_heat": 3.7}, {"branch": 3, "at": "q = (1/7, 1/7, 0)", "equivalent_wavevectors": 4, "frequency_cm-1": 72, "speed_km_per_s": 6.1, "lifetime_ps": 6.8, "percent_of_heat": 3.1}, {"branch": 3, "at": "q = (0, 1/7, 0)", "equivalent_wavevectors": 2, "frequency_cm-1": 46, "speed_km_per_s": 6.2, "lifetime_ps": 12, "percent_of_heat": 2.9}, {"branch": 3, "at": "q = (1/7, 1/7, −1/5)", "equivalent_wavevectors": 4, "frequency_cm-1": 62, "speed_km_per_s": 5.0, "lifetime_ps": 8.5, "percent_of_heat": 2.8}, {"branch": 3, "at": "q = (1/7, 0, 0)", "equivalent_wavevectors": 2, "frequency_cm-1": 55, "speed_km_per_s": 6.7, "lifetime_ps": 7.8, "percent_of_heat": 2.7}, {"branch": 1, "at": "q = (1/7, 0, −1/5)", "equivalent_wavevectors": 2, "frequency_cm-1": 27, "speed_km_per_s": 2.9, "lifetime_ps": 37, "percent_of_heat": 2.6}, {"branch": 2, "at": "q = (0, 1/7, 0)", "equivalent_wavevectors": 2, "frequency_cm-1": 29, "speed_km_per_s": 4.0, "lifetime_ps": 24, "percent_of_heat": 2.4}, {"branch": 2, "at": "q = (1/7, 0, 0)", "equivalent_wavevectors": 2, "frequency_cm-1": 33, "speed_km_per_s": 3.9, "lifetime_ps": 20, "percent_of_heat": 2.3}], "heat_capacity_weighted_anharmonic_linewidth_percent_of_frequency": 3.1, "cubic_forces_at_classical_thermal_displacements_percent_of_harmonic": 15, "four_phonon_percent_of_heat_carrying_phonons_scattering": 8, "tunnelling_percent_of_conductivity": 10}, "ground_state": {"method": "r²SCAN", "program": "dft", "energy_above_hull_meV_per_atom": 0, "magnetic_order": "none"}, "notes_on_the_results": {"notes": ["The direction of the lowest principal value lies 21° from a.", "The conductivity would be 9% higher without four-phonon scattering, and unchanged in the relaxation-time approximation.", "Our own correction for the longest sound waves, which phono3py's mesh samples poorly, gives 16% of the conductivity.", "The grains' walls are taken to scatter every phonon. The conductivity in grains includes 0.32 W/(m K) of tunnelling, which was calculated again with the walls' scattering added to the modes' widths. The values by axis within one grain include tunnelling.", "Tunnelling isn't calculated again for the mean values without four-phonon scattering and with one isotope of each element, but is held at 0.31 W/(m K).", "By the fitted force constants, the lowest optical mode at Γ is 91 cm⁻¹, moving the atoms mostly along a, with 77% of its kinetic energy on Sr and 22% on O (16% on O1); and the lowest mode of the waves that double the cell, at q = (0, 1/2, 0), is 65 cm⁻¹, with 71% of its kinetic energy on Sr and 23% on O. A mode can be low because its atoms are heavy, so these shares needn't show which atom is held most loosely.", "A separate calculation of its harmonic spectrum, by frozen waves, found no imaginary mode at its own wavevectors."]}, "run_times": {"this_property": ["Drawing of randomly displaced supercells: 3 s on 4 vCPUs (AMD EPYC).", "r²SCAN single point, 66 runs: from 9 s (120 atoms, 2 k-points) to 26 s (120 atoms, 2×2×2 k-mesh) on 16 vCPUs, summing to 16 min.", "r²SCAN single point, 8 runs (72 atoms, 4 k-points): 18 to 24 s each on 4 vCPUs (AMD EPYC), summing to 2.8 min.", "r²SCAN DFPT permittivity and Born charges with their ground state (24 atoms, 36 k-points, further k-points of its own for the field's response): 25 s on 16 vCPUs (Intel Xeon).", "phono3py and FourPhonon, phonon Boltzmann transport with three-phonon scattering and randomly sampled four-phonon processes, after a fit of force constants to given forces (24 atoms, 245 three-phonon q-points): 6.7 min on 16 vCPUs (Intel Xeon).", "Together these used 6.4 vCPU-hours."]}}